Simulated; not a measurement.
{"material": "Sr(111) on LaOBr(001) (matlockite structure)", "family": "metal films on oxides and halides", "design": {"metal": "Sr(111)", "substrate": "LaOBr(001)"}, "interface": "Sr(111) on LaOBr(001) (matlockite structure)", "metal_structure": "fcc", "model": "A clean film on a clean face, at 0 K. It is strained to a common cell with at least six of its atoms to a layer, and never to a smaller one or a multiple of that, even where the two lattices match, so it usually meets the face at many different sites. The work of adhesion is the work to part them, or twice the metal's surface energy if that is less. The contact angle follows from it by the Young–Dupré equation.", "method": "r²SCAN+rVV10 with PAW at 450 eV, in the DFT code. The learned potential PET-MAD searched for the face's reconstruction and the film's placing, and DFT relaxed the lowest that it found, with the ceramic's lower half held and the film's outer layers rigid. There is no dipole correction. Each material's crystal and surface energy, and an insulator's band edges, were calculated once beforehand, and aren't among this design's timed runs.", "check_against_measurements": {"summary": "The work of adhesion was compared with published wetting, mostly read at second hand (Harding 1970, Ogino 1973, Li 1992, Gladkikh 2015, and others). Nearly all is of liquid drops, whose works were divided by 0.78, the median ratio of the liquids' measured tensions to the calculated surface energies. On 46 pairs, changes were 0.73 J/m² off, against 0.84 for predicting none, but changes of substrate alone were no better than predicting none, and Fe, Co and Ni on silica came out about 1 J/m² too low. So the least change is supported only for a change of metal. A single contact angle, fitted to all pairs, does better, at 0.60. Pairs that reacted in the laboratory were left out, though some are allowed here, such as Ti on MgO. The angle was not scored, and the height and the barrier are unchecked. Three pairs that were found later, on Y₂O₃ and BaTiO₃, were missed by 0.4 to 0.6 J/m², and leave those figures nearly as they are. Only 16 of the listed crystals were compared, so the rest are unchecked, as are films of Sb, Bi and compounds.", "properties": {"work of adhesion": {"bar": "missed, with an error in a change of 0.73 J/m² where at most 0.45 was allowed, and 73% of signs right where 80% were needed", "least_change_taken_as_resolved": "0.8 J/m²"}}, "failed": {"a work of adhesion's change between two substrates": "an error in a change of 0.68 J/m², against a bar of 0.45 and 0.60 for predicting no change"}}, "warnings": ["To fit the cell, the film is strained by over 7% in one direction, far more than a thick film would hold. The work to part is that strained film's, while the metal's surface energy, which sets the contact angle and caps the work of adhesion, is the unstrained one.", "A barrier below about 1 eV may be no barrier at all, since r²SCAN's Fermi level stops near its own conduction edge, which lies up to 0.8 eV below HSE06's."], "work_of_adhesion_J_per_m2": 0.33, "work_to_part_J_per_m2": 0.33, "work_to_part_before_sides_relax_J_per_m2": 0.35, "work_to_part_by_PET_MAD_J_per_m2": 0.45, "given_back_as_sides_relax_J_per_m2": {"film": 0.01, "ceramic": 0.01}, "contact_angle_degrees": 103, "metal_surface_energy_J_per_m2": 0.43, "ceramic_surface_energy_mean_of_both_faces_J_per_m2": 0.23, "first_layer_above_highest_ceramic_atom_angstrom": 2.93, "first_layer_to_nearest_ceramic_atom": {"Sr–Br": {"least_angstrom": 3.12, "mean_angstrom": 3.35, "film_atoms": 9, "film_atoms_near_the_least": 6, "near_means_within_angstrom": 0.35}, "Sr–La": {"least_angstrom": 4.74, "mean_angstrom": 4.94, "film_atoms": 9, "film_atoms_near_the_least": 8, "near_means_within_angstrom": 0.35}, "Sr–O": {"least_angstrom": 5.7, "mean_angstrom": 5.9, "film_atoms": 9, "film_atoms_near_the_least": 8, "near_means_within_angstrom": 0.35}}, "in_the_top_angstrom_of_a_cell_of_the_bare_face": "1 Br", "area_angstrom2": 137.3, "film_principal_strains": [0.0517, -0.0892], "angle_as_laid_between_film_shortest_in_plane_bond_and_face_shortest_repeat_degrees": 18.4, "k_mesh": [3, 2, 1], "electron_barrier_with_HSE06_edges_eV": 0.44, "ceramic_HSE06_gap_on_its_mesh_eV": 5.18, "barrier_range_over_the_middle_atoms_eV": 0.06, "barrier_definition": "The bulk's HSE06 conduction edge, lined up on the electrostatic potential at the slab's middle atoms, less the slab's r²SCAN+rVV10 Fermi level. The range is the span of those atoms' line-ups. That span is between single sites of a thin, relaxed slab, and isn't the mean's error. In 173 test designs the innermost atoms alone moved the mean by at most about 0.25 eV.", "bulk_HSE06_and_r2SCAN_edges_seconds_on_16_CPUs": 27, "crystals": ["LaOBr is indexed in P4/nmm, with a = 4.143 Å, c = 7.410 Å, as DFT relaxed it. It started from the Crystallography Open Database's entry 1530049, which PET-MAD relaxed first."], "structure_relaxed_by_PET_MAD": {"cell_angstrom": [[-8.287, 8.287, 0.0], [-4.143, -12.43, 0.0], [0.0, 0.0, 37.465]], "elements": ["Br", "Br", "Br", "Br", "Br", "Br", "Br", "Br", "La", "La", "La", "La", "La", "La", "La", "La", "O", "O", "O", "O", "O", "O", "O", "O", "O", "O", "O", "O", "O", "O", "O", "O", "La", "La", "La", "La", "La", "La", "La", "La", "Br", "Br", "Br", "Br", "Br", "Br", "Br", "Br", "Br", "Br", "Br", "Br", "Br", "Br", "Br", "Br", "La", "La", "La", "La", "La", "La", "La", "La", "O", "O", "O", "O", "O", "O", "O", "O", "O", "O", "O", "O", "O", "O", "O", "O", "La", "La", "La", "La", "La", "La", "La", "La", "Br", "Br", "Br", "Br", "Br", "Br", "Br", "Br", "Sr", "Sr", "Sr", "Sr", "Sr", "Sr", "Sr", "Sr", "Sr", "Sr", "Sr", "Sr", "Sr", "Sr", "Sr", "Sr", "Sr", "Sr", "Sr", "Sr", "Sr", "Sr", "Sr", "Sr", "Sr", "Sr", "Sr", "Sr", "Sr", "Sr", "Sr", "Sr", "Sr", "Sr", "Sr", "Sr"], "positions_angstrom": [[-6.217, -4.145, 5.5], [-6.217, -0.002, 5.5], [-6.217, 4.141, 5.5], [-10.36, -0.002, 5.5], [-2.073, -4.145, 5.5], [-2.073, -0.002, 5.5], [-6.217, -8.289, 5.5], [-10.36, -4.145, 5.5], [-8.289, -2.074, 7.087], [-8.289, 2.07, 7.087], [-8.289, 6.213, 7.087], [-4.145, -6.217, 7.087], [-4.145, -2.074, 7.087], [-4.145, 2.07, 7.087], [-8.289, -6.217, 7.087], [-4.145, -10.36, 7.087], [-8.289, -4.145, 8.278], [-8.289, -0.002, 8.278], [-8.289, 4.142, 8.278], [-4.146, -8.289, 8.278], [-4.146, -4.145, 8.278], [-4.146, -0.002, 8.278], [-4.146, 4.142, 8.278], [-0.002, -0.002, 8.278], [-6.217, -2.073, 8.278], [-6.217, 2.07, 8.278], [-6.217, 6.214, 8.278], [-2.074, -6.217, 8.278], [-2.074, -2.073, 8.278], [-2.074, 2.07, 8.278], [-6.217, -6.217, 8.278], [-10.361, -2.073, 8.278], [-6.217, -4.145, 9.472], [-6.217, -0.002, 9.472], [-6.217, 4.142, 9.472], [-10.36, -0.002, 9.472], [-2.074, -4.145, 9.472], [-2.074, -0.002, 9.472], [-6.217, -8.289, 9.472], [-10.36, -4.145, 9.472], [-8.287, -2.072, 10.97], [-8.287, 2.072, 10.97], [-8.287, 6.215, 10.97], [-4.143, -6.215, 10.97], [-4.143, -2.072, 10.97], [-4.143, 2.072, 10.97], [-8.287, -6.215, 10.97], [-4.143, -10.359, 10.97], [-6.216, -4.145, 13.076], [-6.212, -0.0, 13.084], [-6.212, 4.134, 13.079], [-10.357, -0.004, 13.075], [-2.072, -4.147, 13.074], [-2.078, -0.0, 13.08], [-6.219, -8.294, 13.079], [-10.358, -4.146, 13.073], [-8.288, -2.076, 14.45], [-8.288, 2.066, 14.451], [-8.288, 6.212, 14.441], [-4.143, -6.218, 14.445], [-4.146, -2.076, 14.453], [-4.142, 2.07, 14.464], [-8.286, -6.218, 14.448], [-4.143, -10.36, 14.449], [-8.285, -4.146, 15.745], [-8.284, -0.007, 15.749], [-8.286, 4.138, 15.737], [-4.141, -8.29, 15.74], [-4.142, -4.149, 15.744], [-4.141, -0.002, 15.766], [-4.142, 4.14, 15.76], [0.002, -0.002, 15.736], [-6.217, -2.075, 15.751], [-6.211, 2.067, 15.763], [-6.212, 6.21, 15.734], [-2.072, -6.22, 15.741], [-2.073, -2.077, 15.738], [-2.068, 2.066, 15.76], [-6.213, -6.22, 15.738], [-10.355, -2.076, 15.744], [-6.216, -4.151, 16.853], [-6.22, -0.009, 16.855], [-6.22, 4.149, 16.848], [-10.36, -0.004, 16.852], [-2.072, -4.148, 16.847], [-2.061, -0.009, 16.849], [-6.206, -8.282, 16.854], [-10.358, -4.148, 16.849], [-8.315, -2.106, 18.786], [-8.303, 2.023, 18.657], [-8.284, 6.209, 18.587], [-4.176, -6.257, 18.695], [-4.184, -2.109, 18.678], [-4.083, 2.09, 18.798], [-8.279, -6.197, 18.691], [-4.099, -10.36, 18.707], [-5.095, -7.304, 21.619], [-2.482, 0.925, 21.581], [-10.786, -1.944, 21.511], [-3.834, -3.222, 21.629], [-8.015, 6.361, 21.68], [-8.038, -4.734, 21.542], [-9.3, 2.254, 21.644], [-5.164, 3.592, 21.588], [-6.714, -0.642, 21.594], [-7.717, -7.207, 24.959], [-4.99, 1.063, 24.938], [-4.966, -9.948, 24.959], [-6.364, -3.078, 24.955], [-2.208, -1.654, 24.999], [-10.48, -4.423, 24.958], [-3.565, -5.798, 25.028], [-7.709, 3.853, 25.01], [-9.131, -0.309, 24.957], [-6.128, 5.438, 28.463], [-7.509, 1.295, 28.463], [-3.366, 2.676, 28.463], [-8.89, -2.849, 28.463], [-4.747, -1.468, 28.463], [-0.603, -0.086, 28.463], [-6.128, -5.611, 28.463], [-1.985, -4.23, 28.463], [-3.366, -8.373, 28.463], [-5.668, -7.913, 31.965], [-2.905, 0.374, 31.965], [-11.192, -2.388, 31.965], [-4.286, -3.77, 31.965], [-8.43, 5.898, 31.965], [-8.43, -5.151, 31.965], [-9.811, 1.755, 31.965], [-5.668, 3.136, 31.965], [-7.049, -1.007, 31.965]]}, "structure_relaxed_by_DFT": {"cell_angstrom": [[-8.287, 8.287, 0.0], [-4.143, -12.43, 0.0], [0.0, 0.0, 37.465]], "elements": ["Br", "Br", "Br", "Br", "Br", "Br", "Br", "Br", "La", "La", "La", "La", "La", "La", "La", "La", "O", "O", "O", "O", "O", "O", "O", "O", "O", "O", "O", "O", "O", "O", "O", "O", "La", "La", "La", "La", "La", "La", "La", "La", "Br", "Br", "Br", "Br", "Br", "Br", "Br", "Br", "Br", "Br", "Br", "Br", "Br", "Br", "Br", "Br", "La", "La", "La", "La", "La", "La", "La", "La", "O", "O", "O", "O", "O", "O", "O", "O", "O", "O", "O", "O", "O", "O", "O", "O", "La", "La", "La", "La", "La", "La", "La", "La", "Br", "Br", "Br", "Br", "Br", "Br", "Br", "Br", "Sr", "Sr", "Sr", "Sr", "Sr", "Sr", "Sr", "Sr", "Sr", "Sr", "Sr", "Sr", "Sr", "Sr", "Sr", "Sr", "Sr", "Sr", "Sr", "Sr", "Sr", "Sr", "Sr", "Sr", "Sr", "Sr", "Sr", "Sr", "Sr", "Sr", "Sr", "Sr", "Sr", "Sr", "Sr", "Sr"], "positions_angstrom": [[-6.217, -4.145, 5.5], [-6.217, -0.002, 5.5], [-6.217, 4.141, 5.5], [-10.36, -0.002, 5.5], [-2.073, -4.145, 5.5], [-2.073, -0.002, 5.5], [-6.217, -8.289, 5.5], [-10.36, -4.145, 5.5], [-8.289, -2.074, 7.087], [-8.289, 2.07, 7.087], [-8.289, 6.213, 7.087], [-4.145, -6.217, 7.087], [-4.145, -2.074, 7.087], [-4.145, 2.07, 7.087], [-8.289, -6.217, 7.087], [-4.145, -10.36, 7.087], [-8.289, -4.145, 8.278], [-8.289, -0.002, 8.278], [-8.289, 4.142, 8.278], [-4.146, -8.289, 8.278], [-4.146, -4.145, 8.278], [-4.146, -0.002, 8.278], [-4.146, 4.142, 8.278], [-0.002, -0.002, 8.278], [-6.217, -2.073, 8.278], [-6.217, 2.07, 8.278], [-6.217, 6.214, 8.278], [-2.074, -6.217, 8.278], [-2.074, -2.073, 8.278], [-2.074, 2.07, 8.278], [-6.217, -6.217, 8.278], [-10.361, -2.073, 8.278], [-6.217, -4.145, 9.472], [-6.217, -0.002, 9.472], [-6.217, 4.142, 9.472], [-10.36, -0.002, 9.472], [-2.074, -4.145, 9.472], [-2.074, -0.002, 9.472], [-6.217, -8.289, 9.472], [-10.36, -4.145, 9.472], [-8.287, -2.072, 10.97], [-8.287, 2.072, 10.97], [-8.287, 6.215, 10.97], [-4.143, -6.215, 10.97], [-4.143, -2.072, 10.97], [-4.143, 2.072, 10.97], [-8.287, -6.215, 10.97], [-4.143, -10.359, 10.97], [-6.213, -4.142, 13.037], [-6.212, 0.001, 13.038], [-6.209, 4.144, 13.033], [-10.356, 0.0, 13.036], [-2.072, -4.145, 13.031], [-2.069, 0.003, 13.034], [-6.212, -8.285, 13.036], [-10.352, -4.139, 13.034], [-8.288, -2.075, 14.533], [-8.288, 2.072, 14.521], [-8.28, 6.218, 14.52], [-4.141, -6.216, 14.532], [-4.14, -2.077, 14.522], [-4.133, 2.079, 14.52], [-8.281, -6.209, 14.532], [-4.133, -10.355, 14.531], [-8.281, -4.138, 15.743], [-8.281, 0.001, 15.725], [-8.284, 4.141, 15.714], [-4.139, -8.286, 15.731], [-4.138, -4.144, 15.736], [-4.137, 0.005, 15.725], [-4.139, 4.145, 15.734], [0.005, 0.005, 15.719], [-6.211, -2.069, 15.728], [-6.206, 2.076, 15.724], [-6.207, 6.217, 15.72], [-2.07, -6.213, 15.733], [-2.072, -2.073, 15.716], [-2.067, 2.073, 15.735], [-6.211, -6.214, 15.73], [-10.351, -2.068, 15.746], [-6.209, -4.143, 16.928], [-6.208, 0.005, 16.887], [-6.217, 4.15, 16.905], [-10.355, 0.004, 16.93], [-2.066, -4.142, 16.915], [-2.061, -0.004, 16.901], [-6.209, -8.284, 16.918], [-10.357, -4.144, 16.932], [-8.282, -2.061, 18.577], [-8.265, 2.05, 18.461], [-8.281, 6.221, 18.39], [-4.167, -6.239, 18.505], [-4.168, -2.052, 18.483], [-4.119, 2.082, 18.558], [-8.26, -6.218, 18.491], [-4.148, -10.339, 18.502], [-5.036, -7.26, 21.561], [-2.511, 0.933, 21.564], [-10.84, -1.993, 21.42], [-3.818, -3.19, 21.5], [-8.018, 6.351, 21.494], [-8.079, -4.801, 21.45], [-9.265, 2.268, 21.508], [-5.166, 3.543, 21.532], [-6.791, -0.731, 21.531], [-7.743, -7.247, 24.907], [-5.066, 0.996, 24.874], [-5.006, -9.968, 24.92], [-6.402, -3.136, 24.867], [-2.217, -1.664, 24.929], [-10.517, -4.453, 24.877], [-3.554, -5.778, 24.98], [-7.722, 3.853, 24.931], [-9.193, -0.338, 24.869], [-6.119, 5.453, 28.399], [-7.5, 1.31, 28.399], [-3.357, 2.691, 28.399], [-8.882, -2.834, 28.399], [-4.738, -1.453, 28.399], [-0.595, -0.072, 28.399], [-6.119, -5.596, 28.399], [-1.976, -4.215, 28.399], [-3.357, -8.358, 28.399], [-5.659, -7.898, 31.901], [-2.896, 0.389, 31.901], [-11.183, -2.374, 31.901], [-4.278, -3.755, 31.901], [-8.421, 5.913, 31.901], [-8.421, -5.136, 31.901], [-9.802, 1.77, 31.901], [-5.659, 3.151, 31.901], [-7.04, -0.992, 31.901]]}, "run_times": ["search of a film's placings with PET-MAD (132 atoms): 95 s on 16 vCPUs (AMD EPYC).", "r²SCAN+rVV10 relaxation of a slab, 5 runs (36 to 132 atoms): 40 to 732 s each on 16 vCPUs (AMD EPYC, Intel Xeon).", "r²SCAN+rVV10 levels of a slab (132 atoms): 150 s on 16 vCPUs (Intel Xeon)."]}